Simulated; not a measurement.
{"formula": "Sc2HfZn3", "space_group": "P4/mmm", "property": "optical response and colour of a metal", "method": {"name": "r²SCAN", "program": "dft", "known_error": "In our tests on 21 metals, its reflectance near 633 nm missed the measured one by 4 percentage points in the median, but by 19 to 28 in copper, TiN and AuAl₂, and in an earlier test by 38 in VN."}, "notes": ["The spectrum is that of independent particles, without local fields or spin–orbit coupling. The free electrons' damping isn't calculated, but taken as 0.1 eV. The transitions between bands are smeared by 0.1 eV, and their lifetimes, which would smooth peaks and dips, are left out.", "A reflectance is a flat surface's at normal incidence, and the colour is that of its mirror reflection in daylight. They and ε are means over polarisations. The film is free-standing and has that mean ε, and the sunlight is AM1.5G. The sphere is far smaller than the wavelength, and a value for a range is a mean over photon energy.", "These are the figures of the magnetic order that is given, and can change much with that order. The plasma energy and colour can be far off if the moments are false.", "The lowest plasmon is taken as the first energy at which ε₁ rises through zero with an ε₂ under 2, or under 5 if that zero is sharp. The strongest peak of energy loss can lie far higher. Over 8 eV ε₁ often grazes zero, so the plasmon can be many eV wide, and another zero could have counted. Its energy hasn't been tested against measurement."], "caution": "The crystal's structure or ground state is in some doubt; see the notes after the results.", "structure": {"cell": {"a": 3.304, "c": 9.988}, "sites": [["Sc", "2g", 0, 0, 0.332], ["Hf", "1a", 0, 0, 0], ["Zn", "1d", 0.5, 0.5, 0.5], ["Zn", "2h", 0.5, 0.5, 0.1639]], "relaxed_in": "r²SCAN", "starting_structure": "a calculated one from the Alexandria database"}, "values": {"unscreened_plasma_energy_of_free_electrons_eV": 3.5, "least_unscreened_plasma_energy_over_polarisations_eV": 2.94, "polarisation_of_plasmon_and_onset": "across c", "lowest_plasmon_eV": 14.06, "interband_onset_eV": null, "reflectance_percent": {"450 nm": 48, "550 nm": 53, "633 nm": 52, "650 nm": 52}, "permittivity_at_633_nm": {"ε1": 2.9, "ε2": 21}, "interband_ε2": {"0.5 eV": 35, "0.75 eV": 14, "1 eV": 15, "1.25 eV": 20, "1.5 eV": 25, "2 eV": 21, "3 eV": 13, "5 eV": 6.3}, "colour_CIELAB": {"L*": 77, "a*": -1, "b*": 4, "C*": 4}, "sunlight_absorbed_by_an_opaque_piece_percent": 48, "daylight_through_a_10_nm_film_percent": 24, "width_of_hyperbolic_range_eV": 0.0, "absorption_of_a_small_sphere_in_water_um2_per_um3": {"400 to 700 nm": 16, "700 to 1350 nm": 5.1}, "mean_interband_ε2_from_800_to_2500_nm": 20}, "ground_state": {"method": "r²SCAN", "program": "dft", "energy_above_hull_meV_per_atom": 15, "magnetic_order": "ferromagnetic", "kind_of_order_is_decided_in_this_method": false}, "notes_on_the_results": {"notes": ["The free electrons' plasma energy is 3.50 eV (3.7 across c and 2.9 along c). The plasmon is given for light polarised across c, where the crystal conducts best. That polarisation's ε₁ first rises through zero at 0.83 eV, but with an ε₂ of 14 that is too damped to count as a plasmon. The lowest zero that is sharp, or has little loss, is the plasmon at 14.06 eV.", "Up to 8 eV, the mean ε₂ of the transitions between bands has local peaks of 25 at 1.5 eV and 9.8 at 6.4 eV. For light polarised across c, the ε₂ of the transitions between bands is already over 1 at 0.3 eV, the lowest energy that is looked at, so no onset is given. A clear window, in which it stays under 1 just above the plasmon, is looked for only where the plasmon lies under 5 eV.", "The absorption of a small sphere of it in water has no strong, clear peak between 0.5 and 5 eV, but rises to 74 μm² per μm³ by 5 eV. The sphere's plasmon needs ε₁ near −3.5 and a small ε₂.", "From 2.75 eV to 3.11 eV, ε₁ is negative for one polarisation and positive for another, and that is the widest of several such stretches. But to count as hyperbolic it has to be larger in size than ε₂ in both, and no such range is 0.05 eV wide. Within that stretch it comes nearest at 2.89 eV, where ε is −0.68 + 13i across c and 0.66 + 13i along c.", "The remaining notes are on the crystal's structure and ground state.", "The magnetic order is undecided, since the lowest states are too close to rank with confidence. DFT often gives a metal weak moments that the real one lacks, so this one's may not be real."]}, "run_times": {"this_property": ["r²SCAN single point with independent-particle optics (6 atoms, 864 k-points, 432-point k-mesh for the optics, 92 bands, k·p interpolation between the k-points, spin-polarised): 2.0 min on 4 vCPUs (Intel Xeon)."]}}